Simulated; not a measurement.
{"formula": "ZrTiO4", "space_group": "P2/c", "property": "band gap", "method": {"name": "HSE06, without phonons or spin–orbit coupling, but for the values that name the coupling", "program": "dft", "known_error": "In our tests on 35 oxides of early transition metals to which it gave over 4 eV, HSE06's gap was always wider than the measured one, mostly an edge of absorption, by 1.0 eV on average."}, "notes": ["HSE06's band edges were sought on its k-mesh, at points where the ground state's bands lie at or near their edges, and where its own levels pointed to a narrower gap. So a place that symmetry doesn't fix is usually taken from those bands, and is only rough.", "Coordinates of k are in the reciprocal axes of the conventional cell."], "structure": {"cell": {"a": 4.9, "b": 5.188, "c": 5.046, "beta": 97.33}, "sites": [["Zr", "2e", 0, 0.2369, 0.25], ["Ti", "2f", 0.5, 0.6947, 0.25], ["O", "4g", 0.239, 0.0778, 0.5913], ["O", "4g", 0.256, 0.4354, 0.9944]], "relaxed_in": "r²SCAN", "starting_structure": "a calculated one from the Alexandria database"}, "values": {"band_gap_eV": 4.75, "gap_type": "indirect", "valence_top_at": "Γ", "conduction_bottom_at": "near k = (0.41, 0.5, 0.41)", "least_direct_gap_eV": 5.08, "least_direct_gap_at": "near k = (0.13, 0.5, 0.13)", "band_gap_with_spin_orbit_eV": 4.74}, "measured": ["Measured on ZrTiO4 (alloy, Pbcn): band gap 3.65 eV (diffuse reflectance at room temperature)."], "ground_state": {"method": "r²SCAN", "program": "dft", "energy_above_hull_meV_per_atom": 5, "band_gap_eV": 3.49, "magnetic_order": "none"}, "notes_on_the_results": {"notes": ["The gap with spin–orbit coupling is HSE06's, less the 0.01 eV that the coupling takes from the gap in r²SCAN on this structure."]}, "run_times": {"this_property": ["HSE06 single point with band energies (12 atoms, 40 k-points, bands at 6 k-points): 32 s on 16 vCPUs (AMD EPYC).", "r²SCAN+SOC single point with band energies (12 atoms, 90 k-points, with a search for the band edges): 1.8 min on 16 vCPUs (AMD EPYC).", "Together these used 37 vCPU-minutes.", "Of these, the runs added for a study of the band edges with spin–orbit coupling used 28 vCPU-minutes."]}}